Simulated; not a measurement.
{"subject": "A step of wet etching: the Si–H bond of SiH(GeH₃)(OH)–H, attacked in water by HF, with 3 further water molecules", "context": "The cluster is a free molecule that stands for one site of SiGe, with no lattice to hold it. The etchant is met in dilute HF. Clusters and etchants are crossed systematically, so this needn't be a workable etch, and one step's rate isn't a film's etch rate.", "cluster_smiles": "O[SiH:1]([GeH3])[H:2]", "etchant_smiles": "[FH:3]", "numbered_atoms": "1 is the centre, 2 leaves it, and 3 or an atom like it attacks. Protons on N, O, S and halogens are free to move, so the names are of the starting forms.", "total_charge": 0, "method": {"search": "A learned potential (OrbMol-v2), with a correction for the solvent that we fitted to DFT, searched at random for the complexes, intermediates and saddles, with protons passing directly or by way of the other molecules. It kept only paths on which the named etchant breaks the named bond, though a water may bind the centre too, and which leave the cluster's other bonds whole. So an attack by another of the molecules, on another bond or on a capping group may be faster. Most of that search ran on a quicker network that we taught to copy the potential, which then refined the lowest. All structures are closed shells, so no path by way of radicals, or of the solid's own electrons and holes, was searched.", "structures_and_vibrations": "B3LYP-D4 in PySCF, in a C-PCM continuum of water with SMD's radii (but at least 2 Å for metals), then converged the lowest candidates, followed each saddle downhill to both its ends by relaxations in short steps, and gave the vibrations, by differences of its forces. Its basis is def2-SVP on H to F, and def2-TZVP on heavier atoms without the main groups' f functions, with diffuse functions on N, chalcogens and halogens. Every structure, vibration and energy here is from DFT or beyond. ", "energies": "Final energies are single points by PySCF, in the def2-TZVPD basis with density fitting, in SMD's continuum of water at 25 °C, with SMD18's radii for Br and I and at least 2 Å for each metal. Elements past Kr have def2's scalar-relativistic core potentials, and there is no other relativity, no spin–orbit coupling and no counterpoise correction. The second continuum is C-PCM, with 1.2 times the van der Waals radii (1.32 Å for H, and at least 2.4 Å for metals) and no surface tensions. The values in a vacuum are on the same structures. There most ions with two or more negative charges don't bind their last electrons, which only the basis holds in. CCSD(T) is a composite estimate of its basis limit in a vacuum, with ωB97M-V's solvation energy added: Hartree–Fock in quadruple zeta, MP2's correlation extrapolated from triple and quadruple zeta (both by PySCF), and Psi4's DLPNO-CCSD(T) less its local MP2 in triple zeta, with its normal cut-offs, but for a tight one on pairs and looser ones on triples. The bases are jun-cc-pV(n+d)Z for H, B to F and Al to Cl, cc-pwCVnZ for the d block, and aug-cc-pwCVnZ less its highest diffuse shell for the heavier p block, with core potentials from Cu on. The d block's outer cores and the heavier p block's d shells are correlated, and other cores are frozen. On 14 small reactions of ours, the local approximation was 0.014 eV (0.6% of their mean size) from canonical CCSD(T) on average, and at most 0.04 eV (3%), and bound every complex a little too weakly.", "charges_and_bond_orders": "Charges, Wiberg's bond orders (both in intrinsic atomic orbitals) and frontier levels are ωB97M-V's in SMD. Atoms are numbered by their lines in that point's own structure, and angles are in degrees.", "free_energies": "A free energy adds to each method's energy the zero-point and thermal terms of a rigid rotor and harmonic oscillator, with Grimme's free-rotor entropy for soft modes, at 1 mol/L. Each state is the lowest arrangement that was found for it, with no symmetry number or entropy of conformers, so values are for one bond. Changes of conformer and of hydrogen bonds, the moves of protons away from an intermediate's centre or within the reactants' and products' complexes, and a metal's uptake of water are all taken to be fast.", "barriers_and_rates": "The barrier is the largest rise in free energy along the path, from the separate reactants, their complex, or any intermediate that is reached before that rise's top. B3LYP-D4, with estimated thermal terms, judges which minima off the path are so reached. But where such a minimum seemed deep enough to raise the barrier, and its way in lay within about 30 kJ/mol of that top, ωB97M-V at 25 °C settles it for all methods. Every method's barrier is along the path that is lowest by ωB97M-V, which needn't be its own lowest. Rates are Eyring's, with no tunnelling or recrossing. The continuum is that of pure water at 25 °C at every temperature, which is a rough stand-in for a hot or concentrated bath, and its own entropy is counted in the energy. Bringing molecules together costs a gas's entropy here, so a barrier from the separate reactants probably grows too fast with temperature, by roughly 15 kJ/mol in 100 K, and these rates give no reliable activation energy."}, "known_errors": "These calculations missed their check against measurements, in every method. On 31 measured rates of molecules in water, ωB97M-V's barriers are 13 kJ/mol (17%) off on average, which is over a hundredfold in rate. It orders 49 of 53 clearly different pairs of molecules' rates rightly, but its differences are about as far off as the measured ones are large. Against 19 etch rates of Si, Ge and their compounds, each taken as one site's barrier, it's 27 kJ/mol (30%) off, and orders only 16 of 21 clear pairs rightly, so it doesn't predict selectivities. Its 22 activation energies are 30 kJ/mol (51%) too low on average. No molecule tested an oxidation, fluoride's attack on Si, or any bond of Si or Ge but Si–O, and nothing tested HfO₂, ZrO₂, a low-k film or any III–V compound but AlN. For Si–Si and Si–H bonds, ωB97M-V's barriers are 4 kJ/mol (5%) off on average against five etch rates of silicon, in baths with no oxidant. In our own tests, three new searches in place of the one, with an earlier and less thorough way of following them up, moved 102 barriers by 4 kJ/mol (6%) on average, 13 of them by over 10, and by at most 26. Converging and vibrating the structures again in a triple-zeta basis on every atom moved 21 smaller cases' barriers by 1.2 kJ/mol (1.4%) on average, and by at most 4. The forces leave out the grid's response. Adding it, on a finer grid, moved 34 structures' free energies by 0.3 kJ/mol on average (0.4% of a typical barrier), and by at most 3.", "separate_reactants": {"about": "The zero of every level is the cluster alone at 1 mol/L, and the etchant together with its waters at 1 mol/L, each in the continuum.", "cluster": {"centre": "Si2", "centre's_charge": 0.92, "centre's_neighbours": [{"atoms": "Si2–H5", "group": "H, which leaves", "length_ang": 1.482, "bond_order": 0.93, "charge": -0.16}, {"atoms": "Si2–O1", "group": "OH", "length_ang": 1.669, "bond_order": 0.75, "charge": -0.91, "hydrogen_bonds_accepted": 0, "angle_from_the_leaving_atom": 105}, {"atoms": "Si2–Ge3", "group": "GeH₃", "length_ang": 2.392, "bond_order": 0.96, "charge": 0.18, "angle_from_the_leaving_atom": 111}, {"atoms": "Si2–H6", "group": "H", "length_ang": 1.488, "bond_order": 0.9, "charge": -0.18, "angle_from_the_leaving_atom": 109}], "highest_filled_eV": -9.682, "lowest_empty_eV": 0.951}, "etchant_with_its_waters": {"molecules": "HF + 3 H₂O", "highest_filled_eV": -11.694}}, "mechanism": "associative: the centre takes a new group, and the bond breaks afterwards", "lowest_path_found": [{"point": "the reactants' complex", "molecules": "GeSiH₆O + HF + 3 H₂O", "free_energy_at_25_C_kJ_per_mol": {"ωB97M-V": 22.9, "PBE0-D3(BJ)": 17.2, "r²SCAN-D4": 18.2, "LC-ωPBE-D3(BJ)": 21.4, "CCSD(T)": 25.1, "ωB97M-V in C-PCM": 24.8}, "energy_without_thermal_terms_by_ωB97M-V_kJ_per_mol": -29.8, "centre": "Si2", "centre's_charge": 0.9, "centre's_neighbours": [{"atoms": "Si2–H4", "group": "H, which leaves", "length_ang": 1.488, "bond_order": 0.91, "charge": -0.17}, {"atoms": "Si2–O1", "group": "OH", "length_ang": 1.664, "bond_order": 0.75, "charge": -0.9, "hydrogen_bonds_accepted": 1, "angle_from_the_leaving_atom": 110}, {"atoms": "Si2–Ge3", "group": "GeH₃", "length_ang": 2.394, "bond_order": 0.95, "charge": 0.17, "angle_from_the_leaving_atom": 109}, {"atoms": "Si2–H10", "group": "H", "length_ang": 1.483, "bond_order": 0.93, "charge": -0.15, "angle_from_the_leaving_atom": 109}]}, {"point": "saddle 1", "what": "Between the two ends of its descents, Si2–F5 forms, H17 moves from F5 to O7 and H19 moves from O7 to O8.", "unstable_mode_per_cm": "559i", "that_mode_mostly_changes": ["O8–H19", "O7–H19"], "free_energy_at_25_C_kJ_per_mol": {"ωB97M-V": 54.2, "PBE0-D3(BJ)": 54.4, "r²SCAN-D4": 47.3, "LC-ωPBE-D3(BJ)": 53.7, "CCSD(T)": 70.0, "ωB97M-V in C-PCM": 61.8}, "energy_without_thermal_terms_by_ωB97M-V_kJ_per_mol": 0.8, "note": "By ωB97M-V, with the thermal terms, it lies under a neighbouring minimum, and so is no barrier from that side.", "centre": "Si2", "centre's_charge": 0.93, "centre's_neighbours": [{"atoms": "Si2–H4", "group": "H, which leaves", "length_ang": 1.482, "bond_order": 0.9, "charge": -0.19}, {"atoms": "Si2–O1", "group": "OH", "length_ang": 1.779, "bond_order": 0.55, "charge": -0.92, "hydrogen_bonds_accepted": 1, "angle_from_the_leaving_atom": 90}, {"atoms": "Si2–Ge3", "group": "GeH₃", "length_ang": 2.405, "bond_order": 0.93, "charge": 0.14, "angle_from_the_leaving_atom": 124}, {"atoms": "Si2–F5", "group": "F", "length_ang": 1.948, "bond_order": 0.31, "charge": -0.65, "hydrogen_bonds_accepted": 1, "angle_from_the_leaving_atom": 83}, {"atoms": "Si2–H10", "group": "H", "length_ang": 1.485, "bond_order": 0.91, "charge": -0.18, "angle_from_the_leaving_atom": 118}], "other_changing_bonds": [{"atoms": "F5–H17", "length_ang": 1.516, "bond_order": 0.16}, {"atoms": "O7–H19", "length_ang": 1.205, "bond_order": 0.42}, {"atoms": "O8–H19", "length_ang": 1.217, "bond_order": 0.41}]}, {"point": "intermediate 1", "what": "an adduct", "molecules": "GeSiH₆OF⁻ + H₃O⁺ + 2 H₂O", "free_energy_at_25_C_kJ_per_mol": {"ωB97M-V": 55.2, "PBE0-D3(BJ)": 56.1, "r²SCAN-D4": 49.5, "LC-ωPBE-D3(BJ)": 55.4, "CCSD(T)": 70.1, "ωB97M-V in C-PCM": 63.9}, "energy_without_thermal_terms_by_ωB97M-V_kJ_per_mol": -4.7, "centre": "Si2", "centre's_charge": 0.95, "centre's_neighbours": [{"atoms": "Si2–H4", "group": "H, which leaves", "length_ang": 1.487, "bond_order": 0.9, "charge": -0.19}, {"atoms": "Si2–O1", "group": "OH", "length_ang": 1.807, "bond_order": 0.52, "charge": -0.91, "hydrogen_bonds_accepted": 1, "angle_from_the_leaving_atom": 97}, {"atoms": "Si2–Ge3", "group": "GeH₃", "length_ang": 2.41, "bond_order": 0.92, "charge": 0.12, "angle_from_the_leaving_atom": 117}, {"atoms": "Si2–F5", "group": "F", "length_ang": 1.869, "bond_order": 0.35, "charge": -0.66, "hydrogen_bonds_accepted": 1, "angle_from_the_leaving_atom": 89}, {"atoms": "Si2–H10", "group": "H", "length_ang": 1.485, "bond_order": 0.89, "charge": -0.2, "angle_from_the_leaving_atom": 119}]}, {"point": "saddle 2", "what": "Between the two ends of its descents, Si2–H4 breaks and H18 moves from O7 to H4.", "unstable_mode_per_cm": "938i", "that_mode_mostly_changes": ["O7–H18", "H4–H18"], "free_energy_at_25_C_kJ_per_mol": {"ωB97M-V": 68.1, "PBE0-D3(BJ)": 60.9, "r²SCAN-D4": 49.3, "LC-ωPBE-D3(BJ)": 70.3, "CCSD(T)": 76.4, "ωB97M-V in C-PCM": 73.5}, "energy_without_thermal_terms_by_ωB97M-V_kJ_per_mol": 21.2, "centre": "Si2", "centre's_charge": 1.18, "centre's_neighbours": [{"atoms": "Si2–H4", "group": "H, which leaves", "length_ang": 1.741, "bond_order": 0.38, "charge": -0.27}, {"atoms": "Si2–O1", "group": "OH", "length_ang": 1.693, "bond_order": 0.69, "charge": -0.88, "hydrogen_bonds_accepted": 1, "angle_from_the_leaving_atom": 86}, {"atoms": "Si2–Ge3", "group": "GeH₃", "length_ang": 2.393, "bond_order": 0.91, "charge": 0.15, "angle_from_the_leaving_atom": 86}, {"atoms": "Si2–F5", "group": "F", "length_ang": 1.71, "bond_order": 0.48, "charge": -0.65, "hydrogen_bonds_accepted": 0, "angle_from_the_leaving_atom": 177}, {"atoms": "Si2–H10", "group": "H", "length_ang": 1.484, "bond_order": 0.86, "charge": -0.2, "angle_from_the_leaving_atom": 83}], "other_changing_bonds": [{"atoms": "H4–H18", "length_ang": 1.001, "bond_order": 0.39}, {"atoms": "O7–H18", "length_ang": 1.233, "bond_order": 0.42}]}, {"point": "the products' complex", "molecules": "GeSiH₅OF + H₂ + 3 H₂O", "free_energy_at_25_C_kJ_per_mol": {"ωB97M-V": -73.1, "PBE0-D3(BJ)": -63.7, "r²SCAN-D4": -73.7, "LC-ωPBE-D3(BJ)": -66.9, "CCSD(T)": -73.2, "ωB97M-V in C-PCM": -70.8}, "energy_without_thermal_terms_by_ωB97M-V_kJ_per_mol": -107.6, "centre": "Si2", "centre's_charge": 1.31, "centre's_neighbours": [{"atoms": "Si2–H4", "group": "H₂, which leaves", "length_ang": 3.968, "bond_order": 0, "charge": 0.01}, {"atoms": "Si2–O1", "group": "OH", "length_ang": 1.638, "bond_order": 0.8, "charge": -0.91, "hydrogen_bonds_accepted": 1}, {"atoms": "Si2–Ge3", "group": "GeH₃", "length_ang": 2.39, "bond_order": 0.93, "charge": 0.15}, {"atoms": "Si2–F5", "group": "F", "length_ang": 1.636, "bond_order": 0.6, "charge": -0.6, "hydrogen_bonds_accepted": 0}, {"atoms": "Si2–H10", "group": "H", "length_ang": 1.478, "bond_order": 0.89, "charge": -0.18}]}], "barrier": {"at_25_C_kJ_per_mol": {"ωB97M-V": 68.1, "PBE0-D3(BJ)": 60.9, "r²SCAN-D4": 49.5, "LC-ωPBE-D3(BJ)": 70.3, "CCSD(T)": 76.4, "ωB97M-V in C-PCM": 73.5}, "range_over_the_methods_kJ_per_mol": 26.9, "that_range_as_percent_of_ωB97M-V's_barrier": 39, "by_ωB97M-V_it_runs": "from the separate reactants to saddle 2", "its_parts_by_ωB97M-V_kJ_per_mol": {"energy_in_a_vacuum": 23.0, "the_continuum": -1.8, "zero_point_energy": -1.2, "thermal_enthalpy": 0.1, "minus_T_times_entropy": 48.0}, "the_same_rise_by_the_structures'_B3LYP-D4_kJ_per_mol": 77.6}, "rates": [{"celsius": 25, "barrier_by_ωB97M-V_kJ_per_mol": 68.1, "log10_of_the_rate_per_second_with_1_mol_per_L_of_etchant": {"ωB97M-V": 0.9, "PBE0-D3(BJ)": 2.1, "r²SCAN-D4": 4.1, "LC-ωPBE-D3(BJ)": 0.5, "CCSD(T)": -0.6, "ωB97M-V in C-PCM": -0.1}, "log10_of_the_dilute_rate_constant_from_the_separate_reactants_by_ωB97M-V_L_per_mol_s": 0.9}, {"celsius": 80, "barrier_by_ωB97M-V_kJ_per_mol": 77.4, "log10_of_the_rate_per_second_with_1_mol_per_L_of_etchant": {"ωB97M-V": 1.4, "PBE0-D3(BJ)": 2.5, "r²SCAN-D4": 4.1, "LC-ωPBE-D3(BJ)": 1.1, "CCSD(T)": 0.2, "ωB97M-V in C-PCM": 0.6}}], "other_minima": [{"point": "intermediate 2", "what": "an adduct", "molecules": "GeSiH₇OF + 3 H₂O", "free_energy_at_25_C_kJ_per_mol": {"ωB97M-V": 7.4, "PBE0-D3(BJ)": 13.8, "r²SCAN-D4": 14.0, "LC-ωPBE-D3(BJ)": 12.1, "CCSD(T)": 12.2, "ωB97M-V in C-PCM": 9.5}, "energy_without_thermal_terms_by_ωB97M-V_kJ_per_mol": -48.3, "centre": "Si2", "centre's_charge": 0.94, "centre's_neighbours": [{"atoms": "Si2–H4", "group": "H, which leaves", "length_ang": 1.478, "bond_order": 0.91, "charge": -0.18}, {"atoms": "Si2–O1", "group": "OH₂", "length_ang": 2.211, "bond_order": 0.25, "charge": -0.75, "hydrogen_bonds_accepted": 0, "angle_from_the_leaving_atom": 80}, {"atoms": "Si2–Ge3", "group": "GeH₃", "length_ang": 2.393, "bond_order": 0.96, "charge": 0.17, "angle_from_the_leaving_atom": 118}, {"atoms": "Si2–F5", "group": "F", "length_ang": 1.699, "bond_order": 0.49, "charge": -0.65, "hydrogen_bonds_accepted": 0, "angle_from_the_leaving_atom": 97}, {"atoms": "Si2–H10", "group": "H", "length_ang": 1.478, "bond_order": 0.91, "charge": -0.18, "angle_from_the_leaving_atom": 118}], "imaginary_modes_counted_as_real_per_cm": ["14i"]}], "net_reaction": {"about": "That bond's reaction with the neutral reagent, between separate molecules in the continuum with no explicit water, each at 1 mol/L but for water, which is pure. Against eight measured equilibria, ωB97M-V's net reactions are 28 kJ/mol (109%) too favourable for the four in which HF replaces a borate's OH, and 6 (47%) off on average for the rest. Against the NBS tables (Wagman et al., J. Phys. Chem. Ref. Data 11, Suppl. 2, 1982), ωB97M-V in SMD hydrates a lone HF 14 kJ/mol (43%) too weakly, and a water 4 kJ/mol (16%) too strongly, which by itself makes the side with HF too high.", "smiles": "F + O[SiH2][GeH3] >> O[SiH](F)[GeH3] + [H][H]", "free_energy_at_25_C_kJ_per_mol": {"ωB97M-V": -114.1, "PBE0-D3(BJ)": -104.3, "r²SCAN-D4": -119.8, "LC-ωPBE-D3(BJ)": -108.7, "CCSD(T)": -112.3, "ωB97M-V in C-PCM": -117.8}, "energy_without_thermal_terms_by_ωB97M-V_kJ_per_mol": -111.5}, "other_saddles_or_held_points": {"about": "These are the structures' own B3LYP-D4 energies, with no thermal terms, above the reactants' complex. None is on the paths above.", "list": [{"between": ["intermediate 2", "intermediate 1"], "is_a_saddle": true, "energy_kJ_per_mol": 41.5, "changing_bonds_ang": ["O–H 1.56", "O–H 1.03", "O–H 1.28", "O–H 1.15"]}, {"between": ["the reactants' complex", "intermediate 2"], "is_a_saddle": true, "energy_kJ_per_mol": 68.5, "changing_bonds_ang": ["O–H 1.05", "Si–F 2.40", "O–H 1.46"]}, {"between": ["the products' complex", "intermediate 2"], "is_a_saddle": true, "energy_kJ_per_mol": 74.2, "changing_bonds_ang": ["Si–H 1.70", "H–H 1.04", "O–H 1.55", "O–H 1.03", "O–H 1.18"]}]}, "starts_in_the_search": 9556, "series": ["Si(GeH₃)–H, with H or OH on the centre, in which what changes is the number of OH groups on the centre", "SiH(GeH₃)(OH)–H with each etchant"], "structures_ang": {"the separate cluster": ["O 0.333 -1.542 1.382", "Si -0.451 -0.952 0.032", "Ge 0.114 1.328 -0.421", "H 1.301 -1.498 1.406", "H -1.893 -1.094 0.346", "H -0.136 -1.789 -1.157", "H 1.632 1.480 -0.653", "H -0.284 2.247 0.753", "H -0.616 1.819 -1.689"], "the reactants' complex": ["O -1.381 -0.928 -0.646", "Si -1.431 0.402 -1.646", "Ge 0.090 2.106 -0.928", "H -2.810 0.960 -1.698", "F 0.933 -0.002 2.721", "O 2.327 -0.584 0.855", "O 0.939 -2.389 -0.517", "O -1.645 -0.475 1.961", "H -1.514 -0.763 0.333", "H -1.069 -0.093 -2.996", "H -0.127 2.448 0.560", "H -0.111 3.397 -1.750", "H 1.559 1.663 -1.103", "H 1.535 -0.241 1.914", "H 2.436 0.190 0.278", "H 1.845 -1.266 0.298", "H 1.268 -2.560 -1.413", "H 0.076 -1.924 -0.641", "H -2.176 0.316 2.137", "H -0.743 -0.255 2.284"], "saddle 1": ["O 2.125 -0.044 -1.277", "Si 0.390 0.136 -1.626", "Ge -0.336 -1.916 -0.604", "H 0.393 1.447 -0.934", "F -1.519 0.488 -1.792", "O 2.001 0.394 1.399", "O -2.137 1.436 0.471", "O -0.483 0.827 2.131", "H 2.522 -0.892 -1.531", "H 0.449 0.132 -3.110", "H -1.244 -1.696 0.630", "H 0.829 -2.823 -0.126", "H -1.176 -2.776 -1.585", "H 0.463 0.682 1.791", "H 2.155 0.228 0.429", "H 2.560 1.154 1.623", "H -1.945 1.050 -0.450", "H -2.996 1.078 0.754", "H -1.298 1.111 1.273", "H -0.753 -0.016 2.535"], "intermediate 1": ["O 1.748 -0.186 -1.624", "Si 0.124 0.605 -1.582", "Ge -1.061 -1.414 -1.012", "H 0.093 1.015 -3.011", "F -1.499 1.492 -1.315", "O 2.016 -0.785 0.939", "O -1.633 1.546 1.332", "O 0.435 0.510 2.364", "H 1.816 -0.961 -2.202", "H 0.670 1.552 -0.577", "H -1.376 -1.518 0.502", "H -0.271 -2.705 -1.361", "H -2.432 -1.539 -1.727", "H 0.943 1.245 2.748", "H 1.837 -1.733 1.044", "H 1.978 -0.606 -0.053", "H -1.654 1.561 0.340", "H -2.415 1.037 1.599", "H -0.403 0.916 1.888", "H 1.082 -0.034 1.709"], "saddle 2": ["O 1.822 0.451 -1.306", "Si 0.523 1.534 -1.243", "Ge -1.706 0.673 -1.119", "H 0.567 1.290 0.480", "F 0.535 1.832 -2.927", "O 1.807 -1.968 -0.019", "O 0.657 -0.484 1.836", "O -1.856 -1.281 2.246", "H 2.714 -2.248 0.176", "H 0.812 2.940 -0.866", "H -2.539 0.834 -2.413", "H -1.684 -0.837 -0.780", "H -2.482 1.366 0.026", "H 2.188 0.352 -2.199", "H -2.343 -1.109 1.423", "H 1.895 -1.145 -0.560", "H 1.088 -1.171 1.243", "H 0.599 0.496 1.090", "H -2.309 -0.745 2.918", "H -0.288 -0.781 1.994"], "the products' complex": ["O -1.729 0.055 0.490", "Si -1.502 0.990 -0.836", "Ge 0.762 1.722 -1.061", "H 0.040 -2.090 -2.807", "F -2.428 2.330 -0.690", "O 1.716 -1.032 1.609", "O -0.332 -2.440 0.391", "O -0.240 0.605 2.592", "H 2.183 -0.552 0.907", "H -2.066 0.252 -1.986", "H 1.707 0.508 -1.140", "H 0.935 2.567 -2.339", "H 1.157 2.577 0.158", "H -0.943 -1.674 0.376", "H 1.062 -1.597 1.130", "H -1.220 0.301 1.325", "H 0.435 -1.527 -2.477", "H -0.138 -2.611 -0.544", "H 0.045 1.531 2.597", "H 0.557 0.087 2.307"], "intermediate 2": ["O -0.489 -1.394 -0.307", "Si -1.881 -0.252 -1.590", "Ge -0.726 1.706 -0.841", "H -2.852 -0.880 -0.670", "F -3.008 0.490 -2.623", "O -0.276 -0.513 2.302", "O 2.148 -1.080 -0.890", "O 2.396 -0.019 1.628", "H -0.489 -1.132 0.644", "H -1.231 -1.105 -2.607", "H -0.816 1.861 0.693", "H -1.306 2.995 -1.468", "H 0.775 1.651 -1.202", "H 0.462 -1.321 -0.587", "H -0.807 0.287 2.447", "H -0.463 -1.088 3.061", "H 2.218 -0.367 -1.543", "H 2.333 -0.645 -0.020", "H 2.545 0.939 1.640", "H 1.468 -0.136 1.935"]}, "run_times": ["search by a learned potential (OrbMol-v2) plus a model of solvation, 2 runs (11 to 20 atoms): 238 to 1,134 s each on 16 vCPUs (AMD EPYC).", "convergence of saddles, with the descents to their ends, by B3LYP-D4 in C-PCM water, in PySCF, 5 runs (20 atoms): 299 to 1,177 s each on 8 vCPUs (AMD EPYC, Intel Xeon).", "relaxation of the lowest candidates by B3LYP-D4 in C-PCM water, in PySCF, 4 runs (20 atoms): 201 to 441 s each on 8 vCPUs (AMD EPYC, Intel Xeon).", "vibrations by B3LYP-D4 in C-PCM water, in PySCF, 6 runs (20 atoms): 298 to 370 s each on 16 vCPUs (AMD EPYC, Intel Xeon).", "def2-TZVPD single points in PySCF, in four functionals in SMD water, and in ωB97M-V also in C-PCM and a vacuum, 14 runs (2 to 20 atoms): 5 to 581 s each on 4 vCPUs (AMD EPYC, Intel Xeon).", "search by a learned potential (OrbMol-v2) plus a model of solvation, 4 runs (2 to 9 atoms): 11 to 191 s each on 4 vCPUs (AMD EPYC).", "relaxation of the lowest candidates by B3LYP-D4 in C-PCM water, in PySCF, 5 runs (2 to 11 atoms): 12 to 117 s each on 4 vCPUs (AMD EPYC).", "vibrations by B3LYP-D4 in C-PCM water, in PySCF, 5 runs (2 to 11 atoms): 4 to 129 s each on 4 vCPUs (AMD EPYC)."]}